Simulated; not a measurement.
{"formula": "YNbRh2Sb2", "space_group": "Pmn2_1", "property": "Seebeck coefficient against doping and temperature", "of": {"carriers": "holes"}, "method": {"name": "Boltzmann equation at a constant relaxation time, on r²SCAN's bands with spin–orbit coupling", "program": "The DFT code and BoltzTraP2 26.3.1", "known_error": "In our tests on 18 doped crystals with gaps under 1 eV in r²SCAN, it missed 76 measured coefficients by 24 μV/K in the median, and nine in ten by under 100. Our checks add no k-points between the lines that a note describes, so a value can occasionally be off by several times what they show, above all where many bands cross near an edge, as in a supercell."}, "notes": ["In an intermetallic compound of a transition metal, HSE06 can make the gap far too wide.", "Each mass is that of one parabolic band with as many holes and the same conductivity or Seebeck coefficient. Those are of the holes alone, and count the undoped crystal's own among them.", "While one sign of carrier conducts, the coefficient depends on how the relaxation time changes with energy, and not on its length. The second set of values has scattering in proportion to the density of states, which in doped crystals missed measurements by more, nearly always falling short, and sometimes had the wrong sign.", "Doping only moves the Fermi level in the static crystal's bands, which is crude at 10²¹ per cm³. Phonon drag and polarons are left out, and whether the crystal can be so doped or so heated isn't calculated."], "caution": "Some of these results are doubtful; see the notes after them.", "values": {"net_doping_per_cm3": [1e+18, 1e+19, 1e+20, 1e+21], "seebeck_coefficient_microvolt_per_K": {"300 K": [514, 317, 131, 57], "600 K": [592, 409, 220, 108], "900 K": [75, 425, 299, 154]}, "seebeck_coefficient_with_scattering_by_density_of_states_microvolt_per_K": {"300 K": [469, 275, 101, -17], "600 K": [534, 350, 156, 0], "900 K": [78, 349, 208, 39]}, "seebeck_coefficient_by_axis_microvolt_per_K": {"a": {"300 K": [517, 320, 133, 51], "600 K": [600, 411, 221, 109], "900 K": [258, 457, 302, 160]}, "b": {"300 K": [465, 274, 181, 113], "600 K": [668, 566, 388, 170], "900 K": [-169, 449, 419, 212]}, "c": {"300 K": [510, 313, 126, 54], "600 K": [571, 397, 207, 88], "900 K": [-109, 360, 274, 123]}}, "conductivity_over_relaxation_time_1e18_per_ohm_m_s": {"300 K": [0.035, 0.35, 3.2, 17], "600 K": [0.028, 0.27, 2.5, 16], "900 K": [0.099, 0.22, 1.9, 15]}, "conductivity_over_relaxation_time_by_axis_1e18_per_ohm_m_s": {"a": {"300 K": [0.066, 0.65, 6.1, 32], "600 K": [0.053, 0.51, 4.8, 31], "900 K": [0.15, 0.42, 3.8, 29]}, "b": {"300 K": [0.0013, 0.012, 0.071, 4.1], "600 K": [0.0017, 0.016, 0.18, 3.6], "900 K": [0.021, 0.03, 0.26, 3.3]}, "c": {"300 K": [0.038, 0.37, 3.4, 15], "600 K": [0.028, 0.27, 2.5, 14], "900 K": [0.12, 0.22, 1.8, 12]}}, "undoped_seebeck_coefficient_microvolt_per_K": {"600 K": -16, "900 K": -41}, "undoped_seebeck_coefficient_with_scattering_by_density_of_states_microvolt_per_K": {"600 K": 5, "900 K": -19}, "undoped_seebeck_coefficient_by_axis_microvolt_per_K": {"a": {"600 K": 260, "900 K": 157}, "b": {"600 K": -554, "900 K": -272}, "c": {"600 K": -219, "900 K": -215}}, "undoped_conductivity_over_relaxation_time_1e18_per_ohm_m_s": {"600 K": 0.0052, "900 K": 0.099}, "undoped_conductivity_over_relaxation_time_by_axis_1e18_per_ohm_m_s": {"a": {"600 K": 0.0074, "900 K": 0.14}, "b": {"600 K": 0.0011, "900 K": 0.023}, "c": {"600 K": 0.007, "900 K": 0.13}}, "undoped_carriers_of_each_sign_per_cm3": {"600 K": 9.5e+16, "900 K": 2.2e+18}, "fermi_level_below_the_valence_band_top_eV": {"300 K": [-0.09, -0.03, 0.05, 0.23], "600 K": [-0.24, -0.12, 0.01, 0.2], "900 K": [-0.35, -0.25, -0.07, 0.16]}, "conductivity_mass_in_electron_masses": {"300 K": [0.81, 0.81, 0.89, 1.7], "600 K": [1.0, 1.1, 1.1, 1.7], "900 K": [1.4, 1.4, 1.4, 1.9]}, "seebeck_mass_in_electron_masses": {"300 K": [1.2, 1.2, 1.1, 1.9], "600 K": [1.2, 1.2, 1.2, 2.0], "900 K": [1.5, 1.5, 1.6, 2.1]}, "highest_power_factor_over_relaxation_time_1e10_W_per_m_K2_s": {"300 K": 5.7, "600 K": 19, "900 K": 35}, "doping_at_that_power_factor_per_cm3": {"300 K": 6e+19, "600 K": 1e+21, "900 K": 1e+21}, "seebeck_coefficient_at_that_power_factor_microvolt_per_K": {"300 K": 166, "600 K": 108, "900 K": 154}, "gap_of_these_bands_eV": 0.72}, "structure": {"cell": {"a": 4.476, "b": 8.972, "c": 6.337}, "sites": [["Y", "2a", 0, 0.1236, 0], ["Nb", "2a", 0, 0.6208, 0.0142], ["Rh", "2a", 0, 0.3905, 0.2737], ["Rh", "2a", 0, 0.849, 0.2341], ["Sb", "2a", 0, 0.13, 0.4957], ["Sb", "2a", 0, 0.624, 0.523]], "relaxed_in": "r²SCAN", "starting_structure": "a calculated one from the Open Quantum Materials Database"}, "ground_state": {"method": "r²SCAN", "program": "dft", "energy_above_hull_meV_per_atom": 0, "magnetic_order": "none"}, "notes_on_the_results": {"notes": ["The undoped crystal's own electrons and holes change the coefficient by 10 μV/K or more up to 10¹⁸ per cm³ at 600 K and up to 10¹⁹ at 900 K, and the second set's often at heavier doping and lower temperature too. Those values hang on the gap, and on giving electrons and holes the same relaxation time. HSE06 gives these bands a gap of 1.07 eV.", "The bands have a gap of 0.72 eV, against a gap of 0.76 eV without spin–orbit coupling.", "Within 0.3 eV of their top, the valence bands have maxima at Γ (one valley), at Γ (one valley, 0.18 eV lower), at a point near k = (0, 0.5, 0.22) (2 valleys, in one spin–orbit branch, 0.27 eV lower) and at Γ (one valley, 0.28 eV lower). Here k is in the reciprocal axes of the conventional cell. Valleys with a barrier of under 15 meV between them count as one. Where the coupling parts the spins, a valley that is named for a point may lie beside it. Where two bands cross, the interpolation can make the crossing look like a valley.", "The sums count the calculated bands' states within 1.2 eV of the band edges, with BoltzTraP2's limit on the Fermi function's argument (fd._FD_XMAX) set to 60. For the second set, our script finds the mean squared velocity at each energy in bins of 0.005 meV, on up to eight randomly shifted k-meshes.", "BoltzTraP2 interpolated the bands from 468 k-points that symmetry leaves distinct, and misses further points near the edges by about 2 meV. The crystal's lattice planes lie up to 9.0 Å apart, so each k-point near a band edge was put on a line of 12 across the zone, at right angles to those planes. As a check, the sums were repeated with lines of half as many, and with a Fourier series that is smoother from one line to the next, each time with other random shifts. That changes the given tables of Seebeck coefficients and conductivities by 2% or less, with a coefficient's size taken as at least 86 μV/K and at most 500.", "The undoped values hang on the gap, and the coefficient above all on the assumption that electrons and holes have the same relaxation time. At 600 K the two sets disagree even in its sign, so the bands alone don't settle it. At 600 K they hold only for a perfect crystal, since a real one's defects can outnumber so few carriers. At 300 K so few carriers cross the gap that they aren't given.", "The values without an axis are for grains of all orientations side by side. It can conduct under 5% as well along b as it does at best, so the coefficient there is of little use, and a few carriers of the other sign can set it.", "The highest power factor is sought among the dopings of 10¹⁷ to 10²¹ per cm³ that give the coefficient the carriers' own sign, and leave the Fermi level within 0.5 eV of the gap. At 600 and 900 K it is still rising at one of those limits.", "The remaining notes are on the crystal's structure and ground state.", "Without spin–orbit coupling, a narrow gap in r²SCAN of a compound of Sb, Te, Hg or Tl can be too wide as well as too narrow."]}, "run_times": {"this_property": ["r²SCAN+SOC single point with band energies, 3 runs (12 atoms, 80 k-points): from 33 s (bands at 36 k-points) to 3.0 min (bands at 113 k-points) on 16 vCPUs, summing to 5.3 min.", "r²SCAN+SOC single point with band energies, 2 runs (12 atoms, 80 k-points): 3.3 min (bands at 121 k-points) and 3.4 min (bands at 120 k-points) on 16 vCPUs (Intel Xeon).", "BoltzTraP2, band interpolation and Boltzmann transport, 3 runs (12 atoms, 32 bands): from 23 s to 36 s (both of those: 468 irreducible k-points) on 4 vCPUs, summing to 89 s.", "BoltzTraP2, band interpolation and search for valleys (12 atoms, 32 bands, 233 irreducible k-points): 2 s on 4 vCPUs (AMD EPYC).", "Together these used 3.3 vCPU-hours."]}}